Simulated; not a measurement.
{"property": "core-level binding energies and their shifts (XPS)", "surface": "bare TiN(100)", "species": "What this step leaves on the surface.", "step": "Dissociative adsorption, on bare TiN(100): Ti(OiPr)₄ dissociates at its bond to OiPr", "equation": "Ti(OiPr)₄ → Ti(OiPr)₃* + OiPr*", "notation": "A star marks what is bound to the surface. OiPr is isopropoxo.", "molecules": ["Ti(OiPr)₄, tetraisopropoxotitanium (TTIP)"], "structure_from": "r²SCAN+rVV10 in our DFT code relaxed it, after a search with a learned potential. In that functional the step's energy is -3.35 eV, where a negative one is downhill. That doesn't show that the step occurs, and the product may have lower forms.", "series": ["Core levels after a step on several surfaces: Ti(OiPr)₄ dissociates at its bond to OiPr, changing the surface", "Core levels after a step on bare TiN(100): TiL₄ dissociates at its bond to L, changing the ligand L"], "slab": "The slab was cut from the bulk crystal, with 4 atomic layers. The lowest 2 are held at the bulk's places. Here its cell has 53 Ti, 52 N, 12 C, 4 O and 28 H in all, on 1.16 nm², which makes 0.86 of the added species per nm².", "definition": "A binding energy is the energy that takes one electron out of that atom's core shell, with the other electrons relaxed and the nuclei held, as in the main line of an X-ray photoelectron spectrum (XPS). It counts from the Fermi level. For a shift from a gas, the clean face's work function is added. A shift is this line less the other, so that a positive one is a higher binding energy. Its initial-state part is the change in the depth of the shell's Kohn–Sham level without a hole, and its final-state part is the rest, which is negative where the hole is better screened. Satellites, multiplets and vibrations are left out.", "method": "Plane-wave PAW DFT in VASP 6.6.1, in r²SCAN, RPBE and PBEsol, all on that one structure, with a cutoff of 450 eV, real-space projectors, Gaussian smearing of 0.15 eV, a Γ-centred 3×3 mesh, and the Coulomb kernel cut off across the vacuum. The PAW files are Ti_sv, N_GW, C, O and H. Each energy is the difference of two self-consistent total energies, with and without the hole (ΔSCF). The hole is spherical and has no spin, and the rest of the core is frozen. The runs are spin-polarised, with a free moment. The electron goes to the Fermi level. Our own classical correction, for a charge and its mirror image with the calculated dipole, takes out the repulsion of the hole's periodic images. Charges are Bader's, from critic2, and count the hole's own. They're only a rough guide to a shift, since a hole makes its atom's basin swell, and the border between two atoms of one element moves easily. So a species' gain of Bader electrons overstates what the hole draws from the slab, most of all where its atom is bonded to the surface. A bond here is a distance within about 0.4 Å of the sum of two covalent radii.", "scale": "The calculation gives only differences, so each functional is made to match one measured line of each element, which no shift depends on: Ti 2p3/2 at 453.8 eV from the Fermi level in titanium (as given by the X-Ray Data Booklet); O 1s at 539.9 eV in H2O gas (as given by Ozaki et al., 2016); C 1s at 290.84 eV in CH4 gas (as given by Wang and Chong, 2025); N 1s at 405.52 eV in NH3 gas (as given by Jana and Herbert, 2023).", "known_errors": "Our lab check was on faces of metals, clean and with atoms or small molecules. r²SCAN missed 19 measured shifts of the substrate's own top atoms by 0.07 eV on average, or 20% of their mean size (RPBE by 0.06 eV and PBEsol by 0.06 eV), and by 0.1 at most, and had the right sign in 15 of the 15 of 0.2 eV or more. It missed 34 binding energies by 0.20 eV on average, or 0.05% (RPBE by 0.26 eV and PBEsol by 0.27 eV), and by 0.7 at most. In a change of those from one species or surface to another it missed by 0.29 eV, or 23% of the changes' mean size. That met our own marks. It had no case like this one, with such a species on this sort of substrate, so these values' errors may be larger. A transition metal's own line in a compound is less sure: r²SCAN missed 6 measured shifts of Ti, Cr, Fe and Co between gases by 0.45 eV on average, or 18% (HSE06 by 0.30 eV). The scale of Ti is set in a metallic crystal, and carries over to other materials less well. On such scales r²SCAN's binding energies of gases were off from measurements by -0.1 to +0.1 eV for Sn, -1.2 to -0.3 eV for Ti, -1.1 to -0.3 eV for Cr, +0.3 to +0.4 eV for Fe and +0.2 to +0.9 eV for Co (at most 0.3%), and no other element was tested. A distance between such a line and another element's has that error too, and shifts between like compounds should be surer. On the molecules by which we chose the PAW files, r²SCAN's shifts differed on average from those of all-electron PySCF, whose whole core relaxes, by 0.09 eV for Ti (3%; 3 molecules; 0.10 eV in the final-state part alone), 0.03 eV for O (2%; 8 molecules; 0.05 eV in the final-state part alone), 0.05 eV for C (1%; 10 molecules; 0.03 eV in the final-state part alone) and 0.04 eV for N (1%; 8 molecules; 0.02 eV in the final-state part alone). In tests on Al, Cu or Ru, a line moved by 0.02 eV on average and 0.07 at most with the holes twice as far apart, at the same coverage (6 holes, in PBEsol); by 0.01 eV on average and 0.02 at most with a finer k-mesh (6 holes, in PBEsol); by 0.04 eV on average and 0.14 at most with a cutoff of 600 eV and exact projectors (6 holes, in r²SCAN). At the top of a tall species the holes' distance moved one by 0.11 eV. No thicker slab of a metal was tested. No shift of a surface species from a free molecule was checked against measurements, and such a one also has the error of the face's vacuum level. The lines are for this coverage, and include the field of the species in the other cells. In three PBEsol tests outside metals, a quarter of the coverage moved a line by 0.14 to 0.37 eV, or 14 to 27% of the species' change to the vacuum level. A line also depends on its structure: bonds 0.02 Å shorter moved one molecule's Hf 4f by 0.22 eV.", "doubts_on_the_structure": ["The single point of the path's end has a force of 0.14 eV/Å, where the run that made its structure had 0.02. That run had no spin, and the single point has moments."], "substrate": {"about": "Its own lines are of a hole in a supercell of 128 atoms of the bulk crystal, at the slab's calculated lattice. The scales' crystals have lattices of their own, so even a pure metal's line can differ a little from the one that sets its scale.", "binding_energy_eV": {"Ti 2p3/2": {"r²SCAN": 454.73, "RPBE": 454.75, "PBEsol": 454.76}, "N 1s": {"r²SCAN": 397.22, "RPBE": 397.22, "PBEsol": 397.43}}, "clean_face's_work_function_eV": {"r²SCAN": 2.71, "RPBE": 2.63, "PBEsol": 2.91}, "work_function_with_the_species_in_r²SCAN_eV": 2.0}, "lines": [{"line": "Ti 2p3/2", "atom": "Ti1", "which_is": "Ti in C9H21O3Ti, bonded to 3 O, and to N of the surface", "atoms_like_it_with_itself": 1, "bond_lengths_ang": {"O": [1.9, 1.94, 1.96], "surface N": [1.95]}, "height_over_the_clean_face's_outermost_heavy_atom_ang": 1.9, "doubt": "So cases with and without spin compare poorly.", "binding_energy_eV": {"r²SCAN": 454.71, "RPBE": 454.78, "PBEsol": 454.8}, "shifts": [{"from": "the substrate's own line", "eV": {"r²SCAN": -0.02, "RPBE": 0.02, "PBEsol": 0.04}, "initial-state_part_in_r²SCAN_eV": 0.05}, {"from": "free Ti(OiPr)4's Ti bonded to 4 O", "eV": {"r²SCAN": -4.88, "RPBE": -4.59, "PBEsol": -4.27}, "initial-state_part_in_r²SCAN_eV": -1.17}], "in_r²SCAN": {"bader_charge_without_and_with_the_hole_e": [1.78, 1.46], "species'_gain_of_bader_electrons_with_the_hole": 1.22, "correction_for_the_hole's_images_already_included_eV": 0.0}}, {"line": "O 1s", "atom": "O2", "which_is": "O in C3H7O, bonded to C, and to Ti of the surface", "atoms_like_it_with_itself": 1, "bond_lengths_ang": {"C": [1.39], "surface Ti": [1.9]}, "height_over_the_clean_face's_outermost_heavy_atom_ang": 2.0, "doubt": "With a hole in every cell the work function is under 2 eV, so the species probably draws too many electrons. In one such test, putting the holes twice as far apart cut those by 30%, and the line by 0.11 eV.", "binding_energy_eV": {"r²SCAN": 531.32, "RPBE": 531.2, "PBEsol": 531.33}, "shifts": [{"from": "free Ti(OiPr)4's O bonded to C and Ti", "eV": {"r²SCAN": -2.3, "RPBE": -2.34, "PBEsol": -2.19}, "initial-state_part_in_r²SCAN_eV": -0.51}], "in_r²SCAN": {"bader_charge_without_and_with_the_hole_e": [-1.21, -0.73], "species'_gain_of_bader_electrons_with_the_hole": 0.52, "correction_for_the_hole's_images_already_included_eV": -0.03}}, {"line": "C 1s", "atom": "C3", "which_is": "C in C3H7O, bonded to H, O and 2 C", "atoms_like_it_with_itself": 1, "bond_lengths_ang": {"H": [1.11], "O": [1.39], "C": [1.53, 1.53]}, "height_over_the_clean_face's_outermost_heavy_atom_ang": 3.0, "doubt": "With a hole in every cell the work function is under 2 eV, so the species probably draws too many electrons. In one such test, putting the holes twice as far apart cut those by 30%, and the line by 0.11 eV.", "binding_energy_eV": {"r²SCAN": 287.51, "RPBE": 287.38, "PBEsol": 287.38}, "shifts": [{"from": "free Ti(OiPr)4's C bonded to H, O and 2 C", "eV": {"r²SCAN": -1.53, "RPBE": -1.62, "PBEsol": -1.5}, "initial-state_part_in_r²SCAN_eV": 0.26}], "in_r²SCAN": {"bader_charge_without_and_with_the_hole_e": [0.67, -0.48], "species'_gain_of_bader_electrons_with_the_hole": 0.63, "correction_for_the_hole's_images_already_included_eV": -0.03}}, {"line": "O 1s", "atom": "O4", "which_is": "O in C9H21O3Ti, bonded to C and Ti, and to Ti of the surface", "atoms_like_it_with_itself": 3, "bond_lengths_ang": {"C": [1.42], "Ti": [1.9], "surface Ti": [2.07]}, "height_over_the_clean_face's_outermost_heavy_atom_ang": 2.1, "doubt": "With a hole in every cell the work function is under 2 eV, so the species probably draws too many electrons. In one such test, putting the holes twice as far apart cut those by 30%, and the line by 0.11 eV.", "binding_energy_eV": {"r²SCAN": 532.31, "RPBE": 532.21, "PBEsol": 532.35}, "shifts": [{"from": "free Ti(OiPr)4's O bonded to C and Ti", "eV": {"r²SCAN": -1.31, "RPBE": -1.34, "PBEsol": -1.17}, "initial-state_part_in_r²SCAN_eV": 0.58}], "in_r²SCAN": {"bader_charge_without_and_with_the_hole_e": [-1.23, -0.76], "species'_gain_of_bader_electrons_with_the_hole": 0.66, "range_of_the_like_atoms'_initial-state_shifts_from_this_one_eV": [-0.05, 0.01], "correction_for_the_hole's_images_already_included_eV": -0.02}}, {"line": "C 1s", "atom": "C5", "which_is": "C in C3H7O, bonded to 3 H and C", "atoms_like_it_with_itself": 2, "bond_lengths_ang": {"H": [1.09, 1.09, 1.09], "C": [1.53]}, "height_over_the_clean_face's_outermost_heavy_atom_ang": 4.4, "doubt": "The hole draws much of an electron from the slab, although it lies over 4 Å above the surface. That state may be weak in a spectrum, whose main line would then lie higher.", "binding_energy_eV": {"r²SCAN": 286.23, "RPBE": 286.12, "PBEsol": 286.13}, "shifts": [{"from": "free Ti(OiPr)4's C bonded to 3 H and C", "eV": {"r²SCAN": -1.21, "RPBE": -1.34, "PBEsol": -1.13}, "initial-state_part_in_r²SCAN_eV": 0.37}], "in_r²SCAN": {"bader_charge_without_and_with_the_hole_e": [0.11, -1.15], "species'_gain_of_bader_electrons_with_the_hole": 0.8, "range_of_the_like_atoms'_initial-state_shifts_from_this_one_eV": [0.0, 0.3], "correction_for_the_hole's_images_already_included_eV": 0.0}}, {"line": "C 1s", "atom": "C6", "which_is": "C in C9H21O3Ti, bonded to H, O and 2 C", "atoms_like_it_with_itself": 3, "bond_lengths_ang": {"H": [1.1], "O": [1.43], "C": [1.52, 1.52]}, "height_over_the_clean_face's_outermost_heavy_atom_ang": 3.2, "doubt": "With a hole in every cell the work function is under 2 eV, so the species probably draws too many electrons. In one such test, putting the holes twice as far apart cut those by 30%, and the line by 0.11 eV.", "binding_energy_eV": {"r²SCAN": 287.77, "RPBE": 287.65, "PBEsol": 287.66}, "shifts": [{"from": "free Ti(OiPr)4's C bonded to H, O and 2 C", "eV": {"r²SCAN": -1.28, "RPBE": -1.35, "PBEsol": -1.22}, "initial-state_part_in_r²SCAN_eV": 0.61}], "in_r²SCAN": {"bader_charge_without_and_with_the_hole_e": [0.57, -0.55], "species'_gain_of_bader_electrons_with_the_hole": 0.74, "range_of_the_like_atoms'_initial-state_shifts_from_this_one_eV": [-0.15, 0.03], "correction_for_the_hole's_images_already_included_eV": -0.01}}, {"line": "C 1s", "atom": "C7", "which_is": "C in C9H21O3Ti, bonded to 3 H and C", "atoms_like_it_with_itself": 6, "bond_lengths_ang": {"H": [1.09, 1.09, 1.09], "C": [1.52]}, "height_over_the_clean_face's_outermost_heavy_atom_ang": 3.4, "doubt": "With a hole in every cell the work function is under 2 eV, so the species probably draws too many electrons. In one such test, putting the holes twice as far apart cut those by 30%, and the line by 0.11 eV.", "binding_energy_eV": {"r²SCAN": 286.22, "RPBE": 286.11, "PBEsol": 286.04}, "shifts": [{"from": "free Ti(OiPr)4's C bonded to 3 H and C", "eV": {"r²SCAN": -1.22, "RPBE": -1.36, "PBEsol": -1.22}, "initial-state_part_in_r²SCAN_eV": 0.55}], "in_r²SCAN": {"bader_charge_without_and_with_the_hole_e": [0.01, -1.14], "species'_gain_of_bader_electrons_with_the_hole": 0.68, "range_of_the_like_atoms'_initial-state_shifts_from_this_one_eV": [-0.22, 0.31], "correction_for_the_hole's_images_already_included_eV": -0.01}}, {"line": "Ti 2p3/2", "atom": "Ti8", "which_is": "surface Ti bonded to 5 N, and to O of the species", "atoms_like_it_with_itself": 3, "bond_lengths_ang": {"N": [2.07, 2.11, 2.12, 2.13, 2.17], "species O": [2.17]}, "height_over_the_clean_face's_outermost_heavy_atom_ang": 0.0, "binding_energy_eV": {"r²SCAN": 454.97, "RPBE": 454.96, "PBEsol": 454.96}, "shifts": [{"from": "the substrate's own line", "eV": {"RPBE": 0.2, "PBEsol": 0.2}, "initial-state_part_in_r²SCAN_eV": 0.3}], "in_r²SCAN": {"bader_charge_without_and_with_the_hole_e": [1.87, 1.49], "range_of_the_like_atoms'_initial-state_shifts_from_this_one_eV": [-0.36, 0.04], "correction_for_the_hole's_images_already_included_eV": 0.0}}, {"line": "Ti 2p3/2", "atom": "Ti9", "which_is": "surface Ti bonded to 5 N, and to O of the species", "atoms_like_it_with_itself": 1, "bond_lengths_ang": {"N": [2.07, 2.13, 2.13, 2.14, 2.27], "species O": [1.9]}, "height_over_the_clean_face's_outermost_heavy_atom_ang": 0.2, "binding_energy_eV": {"r²SCAN": null, "RPBE": null, "PBEsol": null}}, {"line": "N 1s", "atom": "N10", "which_is": "surface N bonded to 5 Ti, and to Ti of the species", "atoms_like_it_with_itself": 1, "bond_lengths_ang": {"Ti": [2.04, 2.17, 2.18, 2.19, 2.2], "species Ti": [1.95]}, "height_over_the_clean_face's_outermost_heavy_atom_ang": 0.0, "doubt": "With a hole in every cell the work function is under 2 eV, so the species probably draws too many electrons. In one such test, putting the holes twice as far apart cut those by 30%, and the line by 0.11 eV.", "binding_energy_eV": {"r²SCAN": 397.5, "RPBE": 397.5, "PBEsol": 397.72}, "shifts": [{"from": "the substrate's own line", "eV": {"r²SCAN": 0.28, "RPBE": 0.29, "PBEsol": 0.28}}], "in_r²SCAN": {"bader_charge_without_and_with_the_hole_e": [-1.8, -1.51], "correction_for_the_hole's_images_already_included_eV": 0.0}}], "agreement_of_the_functionals": {"shifts_whose_sign_they_agree_on": 9, "shifts_whose_sign_they_disagree_on": 0, "other_shifts_within_0.1_eV_of_zero_in_one_or_more": 1, "their_mean_span": "0.17 eV, or 12% of the shifts' mean size"}, "clean_face's_top_atoms'_binding_energies_in_r²SCAN_eV": ["N bonded to 5 Ti, 0.0 Å deep: 396.83", "Ti bonded to 5 N, 0.2 Å deep: 454.80", "N bonded to 6 Ti, 2.2 Å deep: 397.44", "Ti bonded to 6 N, 2.2 Å deep: 454.55"], "structure": {"about": "In Å, with z along the outward normal. The atoms with lines are numbered, and the rest of the species and the slab's nearest atoms follow.", "cell_ang": [[10.77, 0.0, 0.0], [0.0, 10.77, 0.0], [0.0, 0.0, 22.0]], "atoms": ["Ti1 0.00 0.00 0.00", "O2 4.80 -0.97 0.11", "C3 4.51 -0.02 1.08", "O4 -1.87 -0.34 0.13", "C5 4.69 -0.61 2.47", "C6 1.25 -2.58 1.29", "C7 -1.29 3.47 1.43", "Ti8 0.75 -2.02 -1.95", "Ti9 4.91 -1.10 -1.78", "N10 0.36 0.12 -1.91", "C -3.11 -2.24 0.96", "C -2.74 -0.77 1.16", "C -2.07 -0.50 2.50", "H -3.96 -2.31 0.27", "H -2.25 -2.79 0.58", "H -3.44 -2.70 1.89", "H -3.65 -0.16 1.08", "H -1.13 -1.07 2.58", "H -1.84 0.57 2.59", "H -2.71 -0.78 3.33", "C 3.07 0.52 0.94", "H 2.99 1.23 0.11", "H 2.41 -0.33 0.78", "H 2.76 1.06 1.84", "H 5.19 0.85 0.97", "H 5.68 -1.06 2.57", "H 4.57 0.15 3.24", "H 3.95 -1.40 2.64", "C 2.56 -3.27 0.96", "C 0.19 -3.58 1.72", "O 0.76 -1.79 0.21", "H 2.99 -3.72 1.86", "H 2.37 -4.09 0.25", "H 3.29 -2.57 0.55", "H 1.43 -1.89 2.14", "H -0.06 -4.23 0.87", "H -0.72 -3.10 2.06", "H 0.57 -4.21 2.52", "C 0.07 2.79 1.33", "C 1.21 3.79 1.26", "O 0.10 1.93 0.20", "H -1.36 4.06 2.35", "H -2.09 2.74 1.40", "H -1.41 4.15 0.58", "H 0.21 2.16 2.23", "H 1.29 4.35 2.19", "H 2.16 3.29 1.06", "H 1.02 4.51 0.45", "Ti 0.32 0.12 -3.96", "Ti -1.79 -0.29 -1.94", "N 6.93 -0.70 -2.00", "N 1.17 -4.04 -1.95", "N -1.33 -2.39 -2.00", "N 0.76 -1.94 -4.06", "N 2.83 -1.52 -2.01", "N 5.31 -3.19 -1.94", "N 4.50 0.99 -1.98", "Ti -0.07 2.26 -1.94", "Ti 2.51 0.56 -2.11", "N 4.90 -1.11 -4.06", "Ti 7.36 -2.78 -2.09", "Ti 3.26 -3.59 -2.08", "Ti 1.59 -6.08 -2.10", "N -0.49 4.28 -1.93", "N 2.03 -8.14 -1.98", "Ti -2.57 -6.91 -2.10", "Ti 1.16 -3.98 -4.09", "Ti -0.92 -4.45 -2.11", "Ti 6.53 1.39 -2.11", "N 3.66 -5.67 -1.93", "Ti -1.31 -2.33 -4.11", "N -0.07 2.20 -4.06"]}, "run_times": ["the ground state of a slab in VASP, in PBEsol and then RPBE and then r²SCAN (149 atoms): 4,060 s on 32 vCPUs (Intel Xeon).", "a core hole of a slab in VASP, in PBEsol and then RPBE and then r²SCAN, 10 runs (149 atoms): 5,232 to 9,745 s each on 32 vCPUs (AMD EPYC, Intel Xeon)."]}